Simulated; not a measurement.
{"formula": "NH4Al(CO3)(OH)2", "space_group": "Pnma", "property": "large polarons", "method": {"name": "r²SCAN+rVV10, by Fröhlich's model and Feynman's solution of it, from the band masses, the Born charges and the vibrations at Γ, with the response to a field in r²SCAN", "program": "dft", "known_error": "In our tests on six simple semiconductors and halides, the electrons' coupling lay within 20% of the value that follows from measurements in five (listed by Devreese, arXiv:cond-mat/0004497) and was half of it in CuCl (whose measured phonon we took from memory), and holes, edges of d or f bands and compounds of Pb, Bi or Po weren't tested."}, "notes": ["Masses are in electron masses, at the polar phonons' energy from each band edge, and α is the Fröhlich coupling. The model leaves out short-range forces, which can trap a carrier whatever its α.", "The remaining notes are on the crystal's structure and ground state.", "The gap in r²SCAN+rVV10 is typically 20 to 30% too narrow, by our tests."], "caution": "Some of these results are doubtful; see the notes after them.", "values": {"electron_frohlich_coupling": 2.51, "electron_polaron_binding_meV": 210, "electron_polaron_mass_m_e": 1.0, "hole_frohlich_coupling": 7.21, "hole_polaron_binding_meV": null, "hole_polaron_mass_m_e": null, "mean_longitudinal_polar_phonon_meV": 82}, "structure": {"cell": {"a": 5.7, "b": 6.488, "c": 11.863}, "sites": [["N", "4c", 0.2324, 0.25, 0.1041], ["H", "4c", 0.0561, 0.25, 0.0833], ["H", "4c", 0.334, 0.25, 0.0323], ["H", "8d", 0.2334, 0.6225, 0.6541], ["H", "8d", 0.2384, 0.5279, 0.8338], ["Al", "4c", 0.484, 0.25, 0.7504], ["C", "4c", 0.2375, 0.25, 0.5387], ["O", "4c", 0.0373, 0.25, 0.5911], ["O", "4c", 0.2424, 0.25, 0.4317], ["O", "4c", 0.4313, 0.25, 0.5945], ["O", "8d", 0.2337, 0.058, 0.7664]], "relaxed_in": "r²SCAN+rVV10", "starting_structure": "a calculated one from the Materials Cloud three-dimensional crystals database, as copied in the data set Massive Atomic Diversity"}, "ground_state": {"method": "r²SCAN+rVV10", "program": "dft", "energy_above_hull_meV_per_atom": 0, "magnetic_order": "none"}, "notes_on_the_results": {"notes": ["ε∞ is 2.46 and ε₀ is 5.57, and 1/ε∞ − 1/ε₀, as a mean over directions, is 0.227. The longitudinal polar modes that screen most lie between 29 and 199 meV. One mean stands for them only roughly.", "Electrons, at Γ: the conductivity mass is 0.61, and α uses ⟨√m⟩² = 0.62. Summed over the polar modes, α is 2.51, and with a mean phonon of 81 meV the length √(ħ/2mω) is 8.7 Å. The polaron is bound by 210 meV, and its mass is 1.0.", "Holes, at Γ: the conductivity mass is 4.3, and α uses ⟨√m⟩² = 5.0. Summed over the polar modes, α is 7.21, and with a mean phonon of 80 meV the length √(ħ/2mω) is 3.1 Å. The polaron is bound by 674 meV, and its mass is 120. By direction and band, the masses run from about 2.7 to 10 or more, so one mass stands for them only roughly. The polaron's binding and mass count as no value, since so strongly coupled a carrier may well trap itself and hop, which a large polaron's model doesn't describe.", "The lowest vibration at Γ, at 40 cm⁻¹, is too near zero to tell whether the crystal would distort."]}, "run_times": {"this_property": ["r²SCAN+rVV10 finite-difference Γ-point phonons with their ground state (56 atoms, 24 k-points): 2.9 min on 16 vCPUs (AMD EPYC).", "r²SCAN DFPT permittivity and Born charges with their ground state (56 atoms, 24 k-points, further k-points of its own for the field's response): 18 s on 16 vCPUs (AMD EPYC).", "r²SCAN+rVV10 single point with band energies (56 atoms, 24 k-points, bands at 56 k-points): 15 s on 16 vCPUs (AMD EPYC).", "Together these used 55 vCPU-minutes."]}}